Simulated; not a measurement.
{"series": "the Ti 2p line of Ti that is bonded to five N and two O at an interface, from that of the TiN electrode there, by the stack", "what_changes": "the stack, and the atom's own place and strain", "about": "These values are gathered from the members' own records, and the series may have further members that aren't given here. A pair of members is compared in the methods that have both. The methods disagree on it if two put it in opposite orders, each by more than any stated margin, and it's otherwise too close to tell if one is within that margin. Signs are counted likewise. A percentage is null where the mean size is within the margin. Agreement between methods doesn't show that they're right.", "quantities": [{"quantity": "its shift, in eV", "methods_and_checks": ["XPS binding energies by ΔSCF in VASP 6.6.1, with plane waves to 420 eV and PAW potentials, in the meta-GGA r²SCAN, the meta-GGA LAK and the GGA PBEsol, each self-consistent. A binding energy is the total energy with one core electron taken from one atom, less the ground state's, with the atoms held. The valence electrons relax about the hole. The hole is spherical and has no spin, and the other core electrons are frozen, so there are no multiplets, spin–orbit splittings, satellites or widths. The structures were relaxed beforehand in our DFT code's r²SCAN. The runs have the one k-point (¼, ¼, 0), 0.2 eV of Gaussian smearing and no spin. The electron goes to the Fermi level, so the cell stays neutral. The hole's periodic images are removed by this study's own model of a Gaussian charge between grounded plates, with the oxide's calculated optical permittivity. The metal's electrons screen the hole, partly on its own atom, whose gain is counted in the bands within about 1 eV of the Fermi level. Holes are made only in the metal and within about 5.5 Å of it, since in so small a cell a further one and its images can pull the oxide's conduction band down to the Fermi level. Each binding energy is calculated as a difference from the same line in a gas, and put on an absolute scale by the measured Ti 2p₃/₂ at 465.4 eV in TiCl₄ (as given in Kahk, Faraday Discuss., 236, 364, 2022). A shift uses no measured value. Against measurements, this study's HSE06 values (r²SCAN's at metals) were off on average by 0.32 eV (28.4%) in 55 shifts of atoms at interfaces or defects (with the right sign in 50 of the 51 of 0.3 eV or more), 0.33 eV (12.1%) in 16 shifts between layers (with the right sign in 16 of the 16 of 0.3 eV or more) and 0.42 eV (42% of a typical shift of 1 eV) in 38 lines counted from another element's or from a metal's Fermi level. Our marks are 25% with nine right signs in ten for each of the first two groups, and 0.5 eV for the third. By those, the first misses. Without GeO₂'s values, whose miss led us to change Ge's PAW file, the first group was 0.29 eV (26.6%) off, and the first misses. 49 more measured values have no calculated one. A measured peak's assignment to a bonding is itself often inferred, and some were measured on another shell, as Ga's and Ge's 3d. As a test of the frozen core, HSE06's shifts between gas molecules were set against all-electron ΔSCF in PySCF: Ti 2p was, in one shift, 0.29 eV (7%) too large. Each value is one atom's, in one small model, and atoms of one bonding differ by a few tenths of an eV in a glass. The core is frozen but for the hole."], "members": [{"member": "Ti110 in a stack of amorphous ZrO₂ between TiN(001) electrodes with 5.2 more O per nm², 0.4 Å outside the electrode's outer plane at interface 1", "r²SCAN": 1.24, "LAK": 1.28, "PBEsol": 1.06}, {"member": "Ti114 in a stack of monoclinic ZrO₂(010) between TiN(001) electrodes with 5.5 more O per nm², 0.4 Å outside the electrode's outer plane at interface 1", "r²SCAN": 1.38, "LAK": 1.44, "PBEsol": 1.2}, {"member": "Ti20 in a stack of amorphous HfO₂ between TiN(001) electrodes with 5.2 more O per nm², 0.4 Å outside the electrode's outer plane at interface 2", "note": "In r²SCAN this glass's bands lie about 0.3 eV higher in its middle than near its faces, which a charged defect feels. ", "r²SCAN": 1.13, "LAK": 1.18, "PBEsol": 0.97}, {"member": "Ti24 in a stack of monoclinic HfO₂(010) between TiN(001) electrodes with 7.5 more O per nm², in the electrode's outer plane at interface 2", "r²SCAN": 1.12, "LAK": 1.17, "PBEsol": 0.97}], "agreement": {"margin": 0.1, "all methods": {"on_each_member's_sign": {"agree": 4, "disagree": 0}, "on_each_pair's_order": {"agree": 3, "disagree": 0, "too_close_to_tell": 3}}, "LAK against r²SCAN": {"on_each_member's_sign": {"agree": 4, "disagree": 0}, "on_each_pair's_order": {"agree": 4, "disagree": 0, "too_close_to_tell": 2}, "mean_difference": 0.05, "mean_absolute_difference_as_percent_of_the_mean_size": 4.1, "mean_absolute_difference_in_changes_between_members_as_percent_of_their_mean_size": 6.7}, "PBEsol against r²SCAN": {"on_each_member's_sign": {"agree": 4, "disagree": 0}, "on_each_pair's_order": {"agree": 3, "disagree": 0, "too_close_to_tell": 3}, "mean_difference": -0.167, "mean_absolute_difference_as_percent_of_the_mean_size": 13.8, "mean_absolute_difference_in_changes_between_members_as_percent_of_their_mean_size": 12.4}}}]}